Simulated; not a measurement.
{"title": "Surface group's replacement, on hydroxylated bixbyite Y₂O₃(111), with 3.1 bridging OH per nm²: aniline replaces a surface OH with NHPh, releasing H₂O", "sort": "surface group's replacement", "process": "Steps of this sort occur in a surface's treatment before or during atomic layer deposition. These molecules and this surface are one of many combinations that were calculated for comparison, and need not be a working process.", "equation": "OH* + aniline → NHPh* + H₂O", "notation": "A star marks what is bound to the surface.", "surface": "hydroxylated bixbyite Y₂O₃(111), with 3.1 bridging OH per nm²", "molecules": ["aniline", "H₂O, water"], "series": [{"series": "on several surfaces: aniline replaces a surface OH with NHPh, releasing H₂O", "what_changes": "the surface", "here": "hydroxylated bixbyite Y₂O₃(111), with 3.1 bridging OH per nm²"}, {"series": "on hydroxylated bixbyite Y₂O₃(111), with 3.1 bridging OH per nm²: HY replaces a surface OH with Y, releasing H₂O", "what_changes": "the molecule HY", "here": "aniline"}], "method": {"slab": "The slab was cut from the bulk crystal, with 3 trilayers, of which the lowest is held. Water was split on it, at places that were sought with the learned potential PET-MAD and ranked in r²SCAN+rVV10. Its back has the same ending, which is held too. The cell has r²SCAN+rVV10's own lattice constants. For this record DFT relaxed all but the 49 held atoms of the slab's 138 (Y₄₈H₁₂O₇₈), in a periodic cell of 14.97 by 14.97 Å at 120° (1.94 nm²) that is 27.5 Å high.", "dft": "Plane-wave PAW DFT in our DFT code, with a cutoff of 540 eV (around which the plane waves fade out), the Γ point alone, Gaussian smearing of 0.01 eV and a dipole correction. Each gas is one molecule in a box, at the same cutoff. Structures were converged on r²SCAN+rVV10's own forces, to 0.03 eV/Å unless a doubt says otherwise, by our optimiser, in which a learned potential only chooses the next point. Each energy is then a single point with a search for lower electronic states, magnetic ones included. The values in HSE06-D3(BJ), rev-vdW-DF2, RPBE and ωB97M-V are such single points on r²SCAN+rVV10's structures, and not those methods' own minima or saddles. RPBE has no dispersion term, so can put a state that dispersion binds, as it does a large adsorbed molecule, far too high.", "search": "Paths were searched with the potential PET-MAD (PET-MAD-S 1.6, learned from r²SCAN without spin), with D3(BJ) added. From 3 choices of reacting atoms it relaxed 274 poses with the bonds half made, tried to climb from 37 of them to saddles, and drove the bonds from 20 other starts, and found 10 paths, repeats included. A second learned potential made 174 further searches for saddles and relaxed 200 poses of the adsorbed gas. The path that is given began as the second potential's proposal. 6 of the lowest paths were then tried in DFT. The record gives one that runs downhill from the gas if there is one, and otherwise the lowest, preferring those without side reactions. Each saddle has a negative curvature in DFT, and was followed down on both sides. A lower path, or another reaction altogether, may exist. Any barrier between the gas and the path's start wasn't searched for in DFT.", "zero_point_terms": "They are harmonic, from the vibrations of 8 atoms at and around the reacting bonds, with all the others held. Each is for r²SCAN+rVV10's own states, and needn't suit a method whose value is between others. None is given for a value whose free molecule isn't wholly among those atoms.", "warnings": "The optimiser's points go through the program's interface for dynamics, which can warn of a trajectory's energy whenever the search jumps to an unrelated structure. A real change of electronic state at a given structure shows against its single point, and is then listed as a doubt."}, "known_errors": ["This sort of step hasn't been checked against measurements. Where 17 of our saddles' energies from the gas were set against experiments, mostly for small molecules on silicon and metals, r²SCAN+rVV10 was off by 0.38 eV on average (70% of their mean size), and too low in 16. On the same structures the error was 0.30 eV (55%) in rev-vdW-DF2, 0.28 eV (51%) in RPBE.", "In 97 random steps of this kind, searched with one potential, a second search with twice the tries found a path more than 0.1 eV lower, or one with no barrier, in 16, where barriers averaged 0.9 eV. Three slower ones hadn't ended, and neither search can find a mechanism that wasn't among its routes.", "On our structures, mostly of non-metals, VASP's single points repeated 133 of r²SCAN+rVV10's barriers to 0.008 eV on average (1% of their mean size), and 159 reaction energies to 0.012 eV (1%). A finer k-mesh moved such values by under 0.01 eV on average (under 1%), and by 0.17 eV at most.", "Energies are electronic ones, extrapolated to no smearing, with no zero-point, thermal or entropy terms and no spin–orbit coupling. They hold for this slab and coverage, and the slab's size wasn't varied for this case."], "doubts": ["Some of these results are doubtful; see the notes after them."], "reacting_bonds": {"site_and_mechanism": "in place of an OH bonded to three Y, with the molecule's hydrogen going straight to the OH", "bonds_to_form": ["H146–O132", "Y116–N139"], "bonds_to_break": ["N139–H146"], "bonds_free_to_break_or_stay": ["Y102–O132", "Y111–O132", "Y116–O132"]}, "outcome": "Two saddles were found on the path. The path's largest rise is from the adsorbed complex to the products apart.", "values": [{"quantity": "barrier"}, {"quantity": "saddle's energy from the gas"}, {"quantity": "reverse barrier, out of an earlier well"}, {"quantity": "largest rise"}, {"quantity": "adsorption energy", "definition": "The energy of the adsorbed complex less that of the reactants apart. It's negative where the gas binds, before it reacts. Only places near the reacting sites were searched.", "eV": {"r²SCAN+rVV10": -1.44, "HSE06-D3(BJ)": -1.68, "rev-vdW-DF2": -1.21, "RPBE": 0.04, "ωB97M-V": -1.47}, "agreement": "The slab's 4 methods with dispersion agree on the sign, and span 0.47 eV, or 33% of r²SCAN+rVV10's value. RPBE, without dispersion, has the opposite sign to r²SCAN+rVV10."}, {"quantity": "reaction energy"}, {"quantity": "reaction energy to the lowest product found"}, {"quantity": "reaction energy before anything leaves"}, {"quantity": "desorption energy of what leaves"}], "states": {"about": "All of these are r²SCAN+rVV10's, unless a key names another method. An atom's number is its place in the cell, and a bonded neighbour is any atom within about 1.3 times the sum of the covalent radii, which at a saddle can be a mere contact. Energies count from the surface before the step, with any arriving gas far away. An imaginary wavenumber is from DFT's curvature along a direction that the optimiser's model gave, so its size is a lower limit. Stiff vibrations are the harmonic ones above 1300 cm⁻¹, of the atoms around the reacting bonds alone. A slab's gap and edges are those of the whole thin slab at its k-points, surface states and underside included, so they aren't the material's own. Where a molecule has no bound empty level, its LUMO is a state of its box. The dipole is the whole cell's, and is positive where its positive end is on top.", "in_order": [{"state": "the surface before the step", "is": "a minimum", "lengths_Å": {"Y102–O132": 2.79, "Y111–O132": 2.5, "Y116–O132": 2.41}, "stiff_vibrations_per_cm": [3836], "bonded_neighbours_Å": {"Y102": "O101 2.23, O79 2.25, O123 2.25, O95 2.26, O99 2.28, O132 2.79", "Y111": "O122 2.22, O85 2.27, O96 2.31, O119 2.31, O101 2.33, O132 2.50", "Y116": "O96 2.15, O125 2.23, O95 2.23, O90 2.34, O132 2.41, O129 2.47", "O132": "H138 0.96, Y116 2.41, Y111 2.50, Y102 2.79"}, "bader_charges_e": {"Y102": 2.21, "Y111": 2.24, "Y116": 2.24, "O132": -1.35}, "gap_eV": {"r²SCAN+rVV10": 3.87, "HSE06-D3(BJ)": 4.67}, "band_edges_from_the_vacuum_eV": {"r²SCAN+rVV10": {"highest_filled": -5.13, "lowest_empty": -1.26}, "HSE06-D3(BJ)": {"highest_filled": -5.8, "lowest_empty": -1.14}}, "dipole_e_Å": 0.03}, {"state": "the arriving gas", "is": "a molecule of C₆H₇N", "lengths_Å": {"N139–H146": 1.01}, "stiff_vibrations_per_cm": [1647, 3561, 3662], "bonded_neighbours_Å": {"N139": "H147 1.01, H146 1.01, C140 1.39", "H146": "N139 1.01"}, "bader_charges_e": {"N139": -1.15, "H146": 0.39}, "homo_lumo_gap_eV": {"r²SCAN+rVV10": 4.29, "HSE06-D3(BJ)": 5.05}}, {"state": "the adsorbed complex", "is": "a minimum off the path, the lowest that was found with the gas whole, which may lie at another site", "energy_eV": -1.44, "lengths_Å": {"N139–H146": 1.04, "N139–Y102": 2.56, "C140–Y102": 3.18}, "stiff_vibrations_per_cm": [1667, 3066, 3549, 3819], "bonded_neighbours_Å": {"Y102": "O99 2.23, O101 2.24, O79 2.25, O123 2.25, O95 2.27, N139 2.56", "N139": "H147 1.01, H146 1.04, C140 1.39, Y102 2.56", "C140": "N139 1.39, C141 1.40, C145 1.40", "H146": "N139 1.04"}, "bader_charges_e": {"Y102": 2.19, "N139": -1.3, "C140": 0.41, "H146": 0.5, "sum over the atoms from the gas": -0.03}, "gap_eV": {"r²SCAN+rVV10": 3.68, "HSE06-D3(BJ)": 4.72}, "dipole_e_Å": 0.03, "other_bonds_since_the_reactants": "Y102–N139 formed, and Y104–O130 parted"}, {"state": "the path's start", "is": "a minimum", "energy_eV": -0.81, "lengths_Å": {"H146–O132": 2.68, "Y116–N139": 3.64, "N139–H146": 1.01, "Y102–O132": 2.69, "Y111–O132": 2.55, "Y116–O132": 2.44}}, {"state": "saddle 1", "is": "a saddle", "energy_eV": -0.58, "lengths_Å": {"H146–O132": 1.76, "Y116–N139": 2.92, "N139–H146": 1.03, "Y102–O132": 2.39, "Y111–O132": 3.64, "Y116–O132": 2.59}, "angles_deg": {"N139–H146–O132": 148, "Y102–O132–H146": 169, "Y111–O132–H146": 88, "Y116–O132–H146": 77, "H146–N139–Y116": 72, "O132–Y116–N139": 58}, "imaginary_wavenumber_per_cm": 172, "stiff_vibrations_per_cm": [1640, 3166, 3650, 3765], "bonded_neighbours_Å": {"Y102": "O123 2.25, O101 2.27, O79 2.29, O99 2.30, O95 2.30, O132 2.39", "Y111": "O122 2.19, O85 2.20, O119 2.24, O96 2.28, O101 2.33", "Y116": "O96 2.16, O95 2.22, O125 2.27, O90 2.36, O129 2.45, O132 2.59, N139 2.92", "O132": "H138 0.97, Y102 2.39, Y116 2.59", "N139": "H147 1.00, H146 1.03, C140 1.37, Y116 2.92", "H146": "N139 1.03"}, "bader_charges_e": {"Y102": 2.22, "Y111": 2.21, "Y116": 2.23, "O132": -1.32, "N139": -1.31, "H146": 0.5}, "gap_eV": {"r²SCAN+rVV10": 3.77, "HSE06-D3(BJ)": 4.35}, "dipole_e_Å": 0.01}, {"state": "intermediate 1", "is": "a minimum", "energy_eV": -0.79, "lengths_Å": {"H146–O132": 1.64, "Y116–N139": 2.56, "N139–H146": 1.07, "Y102–O132": 2.25, "Y111–O132": 4.08, "Y116–O132": 4.06}, "stiff_vibrations_per_cm": [1304, 1669, 2613, 3522, 3817], "bonded_neighbours_Å": {"Y102": "O132 2.25, O99 2.25, O123 2.27, O101 2.30, O95 2.31, O79 2.37", "Y111": "O122 2.18, O85 2.20, O119 2.26, O96 2.30, O101 2.31, C145 2.91", "Y116": "O96 2.16, O125 2.22, O95 2.23, O90 2.26, O129 2.46, N139 2.56", "O132": "H138 0.96, Y102 2.25", "N139": "H147 1.01, H146 1.07, C140 1.41, Y116 2.56", "H146": "N139 1.07"}, "bader_charges_e": {"Y102": 2.22, "Y111": 2.2, "Y116": 2.21, "O132": -1.31, "N139": -1.24, "H146": 0.51}, "gap_eV": {"r²SCAN+rVV10": 3.84, "HSE06-D3(BJ)": 4.67}, "dipole_e_Å": -0.01, "other_bonds_since_the_reactants": "Y111–C145 formed"}, {"state": "saddle 2", "is": "a saddle", "energy_eV": -0.66, "lengths_Å": {"H146–O132": 1.16, "Y116–N139": 2.48, "N139–H146": 1.35, "Y102–O132": 2.35, "Y111–O132": 4.21, "Y116–O132": 3.85}, "angles_deg": {"N139–H146–O132": 171, "Y102–O132–H146": 117, "Y111–O132–H146": 69, "Y116–O132–H146": 42, "H146–N139–Y116": 103, "O132–Y116–N139": 40}, "imaginary_wavenumber_per_cm": 444, "stiff_vibrations_per_cm": [1308, 1732, 3469, 3759], "bonded_neighbours_Å": {"Y102": "O99 2.24, O101 2.27, O123 2.28, O95 2.29, O79 2.31, O132 2.35", "Y111": "O122 2.19, O85 2.21, O119 2.25, O96 2.29, O101 2.34, C145 2.84", "Y116": "O96 2.16, O125 2.22, O95 2.24, O90 2.29, O129 2.47, N139 2.48", "O132": "H138 0.97, H146 1.16, Y102 2.35", "N139": "H147 1.02, H146 1.35, C140 1.39, Y116 2.48", "H146": "O132 1.16, N139 1.35"}, "bader_charges_e": {"Y102": 2.22, "Y111": 2.2, "Y116": 2.21, "O132": -1.28, "N139": -1.27, "H146": 0.59}, "gap_eV": {"r²SCAN+rVV10": 3.63, "HSE06-D3(BJ)": 4.17}, "dipole_e_Å": -0.17, "other_bonds_since_the_reactants": "Y111–C145 formed"}, {"state": "the path's end", "is": "a minimum", "energy_eV": -0.69, "lengths_Å": {"H146–O132": 1.03, "Y116–N139": 2.44, "N139–H146": 1.63, "Y102–O132": 2.41, "Y111–O132": 4.36, "Y116–O132": 3.87}, "stiff_vibrations_per_cm": [1694, 2459, 3432, 3617], "bonded_neighbours_Å": {"Y102": "O99 2.23, O101 2.25, O95 2.28, O79 2.28, O123 2.29, O132 2.41", "Y111": "O122 2.19, O85 2.22, O119 2.24, O96 2.29, O101 2.35, C145 2.82", "Y116": "O96 2.16, O125 2.22, O95 2.25, O90 2.30, O129 2.47, N139 2.44", "O132": "H138 0.97, H146 1.03, Y102 2.41", "N139": "H147 1.02, C140 1.38, Y116 2.44", "H146": "O132 1.03"}, "bader_charges_e": {"Y102": 2.21, "Y111": 2.2, "Y116": 2.21, "O132": -1.29, "N139": -1.28, "H146": 0.62}, "gap_eV": {"r²SCAN+rVV10": 3.29, "HSE06-D3(BJ)": 3.8}, "dipole_e_Å": -0.3, "other_bonds_since_the_reactants": "Y111–C145 formed"}, {"state": "the surface after the step", "is": "a minimum", "lengths_Å": {"Y116–N139": 2.37}, "stiff_vibrations_per_cm": [1320, 3406], "bonded_neighbours_Å": {"Y102": "O79 2.21, O99 2.21, O101 2.23, O123 2.24, O95 2.25", "Y111": "O122 2.19, O119 2.23, O85 2.24, O96 2.29, O101 2.37, C145 2.89", "Y116": "O96 2.18, O125 2.23, O95 2.26, O90 2.29, O129 2.49, N139 2.37", "N139": "H147 1.02, C140 1.36, Y116 2.37"}, "bader_charges_e": {"Y102": 2.18, "Y111": 2.21, "Y116": 2.2, "N139": -1.28}, "gap_eV": {"r²SCAN+rVV10": 2.87, "HSE06-D3(BJ)": 3.35}, "band_edges_from_the_vacuum_eV": {"r²SCAN+rVV10": {"highest_filled": -4.5, "lowest_empty": -1.64}, "HSE06-D3(BJ)": {"highest_filled": -4.88, "lowest_empty": -1.53}}, "dipole_e_Å": -0.43, "other_bonds_since_the_reactants": "Y111–C145 formed"}, {"state": "the leaving gas", "is": "a molecule of H₂O", "lengths_Å": {"H146–O132": 0.96}, "stiff_vibrations_per_cm": [1642, 3812, 3914], "bonded_neighbours_Å": {"O132": "H146 0.96, H138 0.96", "H146": "O132 0.96"}, "bader_charges_e": {"O132": -1.13, "H146": 0.57}, "homo_lumo_gap_eV": {"r²SCAN+rVV10": 7.22, "HSE06-D3(BJ)": 7.97}}]}, "structures": {"about": "Positions in Å of the reacting groups and the atoms that hold them, with the vacuum along +z. The slab is periodic in its plane, so two bonded atoms may be printed a cell apart. The minima and saddles are r²SCAN+rVV10's.", "the path's start": "O79 -1.75 9.91 11.91; O85 -3.64 6.20 12.18; O90 -7.34 10.97 13.36; O95 -4.05 10.67 13.52; O96 -5.49 7.86 13.60; O99 0.20 10.64 13.86; O101 -1.82 7.80 13.84; Y102 -1.98 10.01 14.15; Y111 -3.73 6.57 14.41; Y116 -5.78 9.75 14.57; O119 -5.55 5.25 14.74; O122 -2.06 5.20 14.89; O123 -1.95 12.15 14.87; O125 -7.68 8.68 15.16; O129 -5.70 11.99 15.57; O132 -3.83 8.79 15.67; H138 -3.57 8.78 16.60; N139 -6.41 8.20 17.80; C140 -6.20 6.83 17.75; C141 -7.30 5.97 17.54; C142 -7.12 4.60 17.52; C143 -5.86 4.04 17.71; C144 -4.77 4.88 17.91; C145 -4.93 6.26 17.94; H146 -5.55 8.73 17.73; H147 -7.11 8.52 17.13; H148 -8.29 6.40 17.41; H149 -7.97 3.95 17.36; H150 -5.73 2.96 17.71; H151 -3.78 4.46 18.03; H152 -4.08 6.90 18.11", "saddle 2": "O79 -1.73 9.90 11.89; O85 -3.64 6.16 12.15; O90 -7.37 11.01 13.32; O95 -4.02 10.63 13.59; O96 -5.39 7.84 13.69; O99 0.23 10.68 13.84; O101 -1.93 7.80 13.92; Y102 -1.90 10.05 14.18; Y111 -3.74 6.39 14.35; Y116 -5.87 9.78 14.53; O119 -5.59 5.18 14.75; O122 -2.03 5.14 14.88; O123 -1.92 12.23 14.84; O125 -7.74 8.68 15.00; O129 -5.72 12.03 15.54; O132 -2.53 9.84 16.44; H138 -2.38 10.76 16.70; N139 -4.94 9.20 16.76; C140 -5.05 7.87 17.15; C141 -6.28 7.31 17.57; C142 -6.35 5.98 17.98; C143 -5.22 5.16 17.95; C144 -4.02 5.69 17.51; C145 -3.93 7.03 17.11; H146 -3.65 9.61 16.66; H147 -5.58 9.77 17.30; H148 -7.16 7.94 17.59; H149 -7.30 5.59 18.31; H150 -5.29 4.13 18.25; H151 -3.14 5.07 17.45; H152 -2.96 7.46 16.86", "the path's end": "O79 -1.73 9.89 11.88; O85 -3.64 6.16 12.15; O90 -7.37 11.02 13.32; O95 -4.01 10.63 13.58; O96 -5.38 7.84 13.69; O99 0.22 10.68 13.84; O101 -1.92 7.80 13.93; Y102 -1.89 10.04 14.15; Y111 -3.74 6.39 14.36; Y116 -5.87 9.78 14.53; O119 -5.59 5.18 14.74; O122 -2.02 5.14 14.87; O123 -1.93 12.22 14.88; O125 -7.74 8.67 14.98; O129 -5.72 12.04 15.53; O132 -2.53 10.00 16.48; H138 -2.43 10.97 16.50; N139 -5.05 9.25 16.77; C140 -5.11 7.92 17.14; C141 -6.30 7.29 17.58; C142 -6.31 5.96 17.98; C143 -5.15 5.19 17.94; C144 -3.98 5.78 17.49; C145 -3.95 7.11 17.08; H146 -3.51 9.79 16.69; H147 -5.81 9.74 17.24; H148 -7.21 7.88 17.62; H149 -7.24 5.52 18.33; H150 -5.16 4.15 18.25; H151 -3.06 5.19 17.42; H152 -3.00 7.58 16.82"}, "notes_on_the_results": {"doubts": ["The old group bridged, but at the path's end N139 has no bond to Y102 and Y111. ", "The path's start lies 0.63 eV above the adsorbed complex. No path up to it was converged, so a higher saddle may lie there. Or a much easier way may start from that complex.", "This path's product lies 0.5 eV above the lowest that was found in r²SCAN+rVV10, so the rise to it is this path's alone, and the step's may be far lower."]}, "run_times": ["search for the step's paths with the learned potential PET-MAD and D3(BJ) (152 atoms): 8,513 s on 16 vCPUs (AMD EPYC).", "first guesses at the step's saddles with the learned potential PET-MAD and D3(BJ) (152 atoms): 315 s on 16 vCPUs (Intel Xeon).", "searches for saddles and their ends with a learned potential, and not DFT, 3 runs (152 atoms): 50 to 768 s each on one shared H100.", "turning groups about their bonds, with no energies: 2 s on 4 vCPUs (AMD EPYC).", "relaxations with a learned potential, and not DFT, 2 runs (149 to 152 atoms): 55 to 68 s each on one shared H100.", "checks of the proposed structures with the learned potential PET-MAD and D3(BJ), 2 runs (152 atoms): 64 to 421 s each on 8 vCPUs (AMD EPYC).", "r²SCAN+rVV10 relaxation in our DFT code, with the learned potential PET-MAD choosing the steps, 10 runs (138 to 152 atoms): 68 to 245 s each on 16 vCPUs (AMD EPYC, AMD EPYC 9755, Intel Xeon, Intel Xeon 6975P-C).", "r²SCAN+rVV10 single point in our DFT code, with a search for lower electronic states, 15 runs (138 to 152 atoms): 226 to 843 s each on 16 vCPUs (AMD EPYC, Intel Xeon).", "r²SCAN+rVV10 relaxation of a molecule in our DFT code, with the learned potential PET-MAD choosing the steps, 2 runs (3 to 14 atoms): 25 to 38 s each on 8 vCPUs (AMD EPYC, Intel Xeon).", "r²SCAN+rVV10 single point of a molecule in our DFT code, with a search for lower electronic states, 2 runs (3 to 14 atoms): 62 to 66 s each on 8 vCPUs (AMD EPYC, Intel Xeon).", "r²SCAN+rVV10 search for saddles and their ends in our DFT code, with the learned potential PET-MAD choosing the steps (152 atoms): 6,357 s on 16 vCPUs (Intel Xeon Platinum 8175M).", "search for the lowest product with the learned potential PET-MAD and D3(BJ) (152 atoms): 823 s on 16 vCPUs (AMD EPYC).", "rev-vdW-DF2 single point in our DFT code, with a search for lower electronic states, 3 runs (138 to 152 atoms): 82 to 287 s each on 16 vCPUs (AMD EPYC, Intel Xeon).", "RPBE single point in our DFT code, with a search for lower electronic states, 3 runs (138 to 152 atoms): 62 to 88 s each on 16 vCPUs (AMD EPYC, Intel Xeon).", "HSE06-D3(BJ) single point in our DFT code, with a search for lower electronic states, 2 runs (149 to 152 atoms): 585 to 1,688 s each on 16 vCPUs (AMD EPYC, Intel Xeon).", "a run of our DFT code that needed more memory, 3 runs (149 to 152 atoms): 886 to 1,083 s each on 16 vCPUs (AMD EPYC, Intel Xeon).", "ωB97M-V single point in our DFT code, with a search for lower electronic states, 2 runs (149 to 152 atoms): 1,958 to 2,906 s each on 32 vCPUs (Intel Xeon).", "rev-vdW-DF2 single point of a molecule in our DFT code, with a search for lower electronic states, 2 runs (3 to 14 atoms): 21 to 34 s each on 8 vCPUs (AMD EPYC, AMD EPYC 9755).", "RPBE single point of a molecule in our DFT code, with a search for lower electronic states, 2 runs (3 to 14 atoms): 19 to 34 s each on 8 vCPUs (AMD EPYC, Intel Xeon).", "HSE06-D3(BJ) single point of a molecule in our DFT code, with a search for lower electronic states, 2 runs (3 to 14 atoms): 44 to 61 s each on 8 vCPUs (AMD EPYC, Intel Xeon).", "ωB97M-V single point of a molecule in our DFT code, with a search for lower electronic states, 2 runs (3 to 14 atoms): 76 to 121 s each on 8 vCPUs (AMD EPYC, AMD EPYC 9755).", "HSE06-D3(BJ) single point in our DFT code, with a search for lower electronic states (138 atoms): 23 s on one H200.", "ωB97M-V single point in our DFT code, with a search for lower electronic states (138 atoms): 56 s on one H200.", "rev-vdW-DF2 single points on 5 structures in our DFT code, with a search for lower electronic states (152 atoms): 386 s on 16 vCPUs (AMD EPYC).", "RPBE single points on 5 structures in our DFT code, with a search for lower electronic states (152 atoms): 286 s on 16 vCPUs (AMD EPYC).", "HSE06-D3(BJ) single points on 5 structures in our DFT code, with a search for lower electronic states (152 atoms): 4,913 s on 16 vCPUs (Intel Xeon).", "ωB97M-V single points on 5 structures in our DFT code, with a search for lower electronic states (152 atoms): 6,516 s on 32 vCPUs (AMD EPYC).", "r²SCAN+rVV10 force constants by finite differences in our DFT code, 7 runs (138 to 152 atoms): 604 to 2,013 s each on 16 vCPUs (AMD EPYC, AMD EPYC 9755, Intel Xeon, Intel Xeon 6975P-C).", "r²SCAN+rVV10 force constants by finite differences in our DFT code, 2 runs (3 to 14 atoms): 140 to 160 s each on 8 vCPUs (AMD EPYC 9755, Intel Xeon)."]}